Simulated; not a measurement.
{"formula": "Pb2ZrTiO6", "space_group": "I4mm", "property": "core-level binding energy in X-ray photoemission", "of": {"line": "Ti 2p3/2"}, "method": {"name": "HSE06 without the valence electrons' spin–orbit coupling, with a core electron taken out of one atom in a supercell of 80 atoms, and the valence electrons relaxed (ΔSCF)", "program": "dft", "known_error": "In our tests without moments, this calculation in HSE06 missed 25 measured lines of B to Ti by 0.45 eV on average, mostly on the low side."}, "notes": ["The hole leaves the supercell charged. The DFT code adds 0.34 eV for its periodic images, with the electrons' permittivity of 5.8 to 6.1 that it gives in r²SCAN.", "Counted from the valence band's top, an energy tells as much of that top as of the atom's charge, and a spectrum that is counted from the Fermi level would lie higher.", "The energies are the calculation's own, with no measured line to set their scale. In the supercell, the DFT code's search for a lower state of the electrons was off. Satellites, vibrations and surfaces are left out.", "The remaining notes are on the crystal's structure and ground state.", "The gap in r²SCAN is typically 20 to 30% too narrow, by our tests."], "caution": "The crystal's structure or ground state is in some doubt; see the notes after the results.", "values": {"binding_energy_from_the_valence_band_top_eV": 455.86, "counted_from": "the valence band's top"}, "structure": {"cell": {"a": 5.679, "c": 8.428}, "sites": [["Pb", "4b", 0, 0.5, 0], ["Zr", "2a", 0, 0, 0.2235], ["Ti", "2a", 0, 0, 0.7208], ["O", "2a", 0, 0, 0.4527], ["O", "2a", 0, 0, 0.9351], ["O", "8c", 0.2427, 0.2427, 0.6829]], "relaxed_in": "r²SCAN", "starting_structure": "an ordered model of a disordered alloy, made by putting other elements into a structure from the Materials Project or the Crystallography Open Database and relaxing it with the learned potential PET-OMat"}, "ground_state": {"method": "r²SCAN", "program": "dft", "energy_above_hull_meV_per_atom": 31, "magnetic_order": "none"}, "notes_on_the_results": {"notes": ["The same calculation in plain r²SCAN gives 458.42 eV. Part of that difference is the core's own, and alike in all of the element's crystals.", "The remaining notes are on the crystal's structure and ground state.", "Another structure of this formula, one from the Materials Project in space group P4mm, lies 10 meV per atom below the crystal."]}, "run_times": {"this_property": ["HSE06 single point (10 atoms, 32 k-points): 13 s on 16 vCPUs (AMD EPYC).", "r²SCAN DFPT permittivity and Born charges with their ground state (10 atoms, 5×5×5 k-mesh, 5×5×5 k-mesh for the density and further k-points of its own for the field's response): 9 s on 16 vCPUs (AMD EPYC).", "pydefect, image-charge correction: 1 s on 4 vCPUs (Intel Xeon).", "HSE06 ΔSCF core-level binding energy from a ground state and a spin-polarised core-hole run (80 atoms, 4 k-points): 22 min on 32 vCPUs (AMD EPYC).", "r²SCAN single point (10 atoms, 32 k-points): 6 s on 4 vCPUs (AMD EPYC).", "r²SCAN ΔSCF core-level binding energy from a ground state and a spin-polarised core-hole run (80 atoms, 4 k-points): 69 s on 16 vCPUs (AMD EPYC).", "Together these used 12 vCPU-hours."]}}